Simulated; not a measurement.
{"material": "amorphous Al₇₀Si₃₀ oxynitride with 25% N", "nominal_atomic_percent": {"Al": 28.38, "N": 14.86, "O": 44.59, "Si": 12.16}, "how_its_cells_were_made": "The learned potential PET-MAD-S 1.6 cooled 6 melts of about 101 atoms (starting temperature 3800 to 4100 K) at 83 to 90 K/ps, with its pressure corrected to DFT's, to 45% of their starting temperature, and then to 300 K in a few ps. VASP, in r²SCAN+rVV10 without spin, then relaxed each glass's atoms and volume at 0 K. Springs kept the hot anions from pairing. So fast a quench leaves more disorder than a real glass has, and the composition may really crystallise or unmix.", "cell": "Number 2 of 6. One cell's values scatter about the glass's.", "atoms_in_the_cell": {"Al": 29, "N": 15, "O": 45, "Si": 12}, "structure": {"method": "A learned potential's quench, last relaxed in r²SCAN+rVV10 by our DFT code.", "cubic_cell_side_angstrom": 10.345, "positions_angstrom": {"Al": [[7.09, 5.45, 1.19], [10.17, 6.17, 6.56], [5.72, 4.16, 8.96], [4.56, 6.61, 9.94], [1.34, 6.58, 0.84], [0.59, 3.09, 7.43], [7.01, 9.64, 8.29], [9.85, 3.56, 1.51], [2.68, 6.98, 8.31], [2.7, 7.2, 5.4], [2.05, 4.7, 5.94], [6.19, 4.44, 5.78], [3.9, 7.99, 2.19], [6.15, 10.07, 3.36], [5.97, 6.84, 7.14], [2.25, 1.06, 6.76], [5.03, 2.41, 3.65], [8.05, 4.3, 7.51], [8.2, 0.46, 1.66], [0.38, 0.34, 1.3], [8.46, 2.21, 9.2], [4.14, 4.86, 3.43], [9.19, 7.78, 0.66], [9.88, 5.21, 9.65], [4.26, 1.07, 9.69], [2.43, 4.32, 9.7], [9.41, 3.58, 4.77], [9.11, 6.21, 3.5], [8.1, 8.3, 5.61]], "N": [[5.24, 2.88, 6.46], [8.98, 9.93, 5.86], [6.37, 5.16, 7.53], [5.14, 0.72, 4.7], [10.07, 1.79, 4.52], [2.82, 6.09, 10.06], [10.05, 7.26, 2.33], [0.31, 7.43, 9.94], [3.51, 1.29, 8.06], [9.13, 6.87, 5.22], [1.79, 6.37, 6.81], [2.33, 0.42, 4.99], [3.66, 3.21, 2.75], [4.73, 6.57, 2.91], [2.33, 3.02, 6.55]], "O": [[1.64, 1.49, 2.45], [7.44, 1.77, 5.35], [0.27, 4.42, 5.84], [7.1, 3.76, 1.54], [9.25, 9.57, 1.04], [10.31, 9.0, 7.92], [7.09, 8.21, 7.11], [1.08, 10.2, 10.16], [6.69, 8.44, 4.21], [9.24, 2.89, 7.65], [2.42, 8.65, 8.62], [9.27, 3.52, 10.18], [1.0, 4.28, 8.69], [4.54, 7.08, 8.21], [4.81, 8.08, 0.61], [6.01, 1.61, 2.39], [5.76, 5.44, 10.34], [0.59, 9.85, 3.02], [2.16, 7.87, 1.92], [9.24, 5.6, 7.98], [5.93, 6.31, 5.34], [6.19, 0.31, 7.17], [7.34, 6.24, 2.88], [0.58, 1.12, 7.34], [7.99, 4.18, 5.66], [0.59, 4.96, 0.91], [1.51, 7.89, 4.42], [9.63, 1.71, 1.67], [2.27, 2.95, 0.38], [3.91, 4.03, 8.55], [7.5, 1.44, 0.33], [4.25, 9.43, 3.14], [5.56, 10.17, 9.56], [7.3, 8.47, 9.78], [8.53, 0.45, 8.47], [5.59, 4.04, 4.14], [9.48, 4.38, 3.16], [3.64, 0.88, 0.98], [7.13, 3.19, 8.72], [3.04, 5.48, 4.72], [3.86, 8.54, 5.57], [5.21, 2.63, 10.24], [8.48, 6.11, 0.38], [6.63, 9.59, 1.7], [7.97, 0.25, 3.43]], "Si": [[3.8, 9.92, 4.69], [0.95, 8.86, 9.25], [6.38, 2.44, 1.01], [6.12, 6.91, 3.82], [6.08, 9.08, 0.29], [8.66, 0.84, 4.8], [3.83, 2.81, 7.39], [9.69, 0.01, 7.35], [2.93, 2.2, 1.62], [0.88, 8.19, 3.02], [1.1, 0.91, 3.92], [6.0, 1.41, 6.08]]}}, "density": {"method": "The volume that VASP's r²SCAN+rVV10 gave after the learned potential's quench.", "known_error": "It was 4% from the measured density (root mean square) in 45 oxide glasses and dense films.", "g_per_cm3": 3.07}, "thermal_conductivity": {"method": "Calculated by the harmonic theory of Allen and Feldman, in r²SCAN+rVV10 without spin, by our plane-wave PAW DFT code. That relaxed the cell's atoms again at its volume, to 0.003 eV/Å, and found its force constants by perturbation theory, at 500 eV and Γ. They were interpolated to 4×4×4 wavevectors, with the long-ranged forces of the Born charges. A mode's diffusivity sums its couplings to the others by the heat flux, and we gave that sum's delta function a Gaussian's standard deviation of 1.6 meV, which is four spacings of the lower half of the modes. The modes have Bose–Einstein statistics, and the structure is frozen at every temperature. Anharmonicity, the long free paths of sound waves, any electrons' heat and a film's interfaces are left out.", "known_error": "It usually reads low, and it failed its check on films. For about 55 bulk oxide glasses at room temperature, it gave a median 0.8 of the measured value, and 0.65 to 1.1 for eight in ten. About a quarter of those were measured as diffusivities, which we multiplied by our own heat capacities. For 19 oxide and nitride films the median was 0.8 too, but that range was 0.5 to 1.6, and it predicted the changes between one laboratory's films no better than assuming none. In–Zn and In–Ga–Zn oxides read 0.45 to 0.75, and no oxide of Hf or Zr could be checked. Other temperatures are nearly unchecked, and the cold values can be much lower still, as Si₃N₄'s was at 100 K.", "at_300_k_w_per_m_k": 1.41, "along_x_y_and_z_at_300_k_w_per_m_k": [1.4, 1.42, 1.4], "by_temperature_w_per_m_k": {"100 K": 0.529, "150 K": 0.85, "200 K": 1.1, "250 K": 1.28, "300 K": 1.41, "400 K": 1.58, "500 K": 1.68, "600 K": 1.74}}, "dielectric_response": {"method": "Perturbation theory in r²SCAN+rVV10 by our DFT code, on a shifted 2×2×2 mesh, with the ions' part from the harmonic modes at Γ. One soft mode can dominate that part in a cell.", "known_error": "These weren't themselves checked against measurements. In 356 oxide cells both constants were a median 2% above those of a method in VASP, whose static constant erred by about 25% against measured oxides. That one was 1.6 to 1.8 times too high for five of nine films with much La or Zr, and only 0.4 to 0.6 of the four highest measured constants, those of Nb₂O₅, SrTa₂O₆, LaLuO₃ and a bismuth borate.", "electronic_dielectric_constant": 3.11, "static_dielectric_constant": 8.77, "mean_born_charges_e": {"Al": 2.78, "N": -2.18, "O": -1.91, "Si": 3.15}}, "run_times": ["r²SCAN+rVV10 relaxation, perturbation theory with a field and Allen–Feldman sums in our DFT code (101 atoms): 341 s on 16 vCPUs (AMD EPYC)."]}